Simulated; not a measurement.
{"material": "amorphous SiO₂/largely crystalline HfO₂ with an oxide layer of 50% Hg and 50% Mo", "family": "dipole layers between amorphous silica and largely crystalline hafnia", "design": {"dopant": "Mo", "codopant": "Hg", "share": 50}, "added_cations_1e14_per_cm2": {"Hg": 3.63, "Mo": 3.63}, "method": "Learned potentials made this structure. NEP89 quenched the two films, and PET-MAD relaxed them, and then, with every mass set to 25 u, melted the middle of the stack at 5000 K, held it at 3200 K for 4.5 ps, cooled it to 1400 K in 9 ps and then to 100 K, and relaxed it. r²SCAN at 500 eV (PAW, Γ point, dipole correction) then relaxed it for up to 12 steps, towards 0.12 eV/Å. Atoms tagged 0 stayed where the potentials put them, and those tagged 2 moved as one body. The undoped stacks' and crystalline oxides' values were calculated beforehand in the DFT code, with the same PAW files. A threshold shift is the vacuum step of a blank, which is the same stack with a layer of HfO₂, less this stack's.", "check_against_measurements": "This method missed its check: for six elements, differences between mean shifts were 0.32 V off, where 0.25 was allowed and predicting no change gives 0.44. That supports a large change's direction, and not its size. The other quantities are unchecked. No measured shift was compared for Hg. No measured shift was compared for Mo.", "limits": "There is no silicon channel, gate metal or fixed charge, and the layer was put at the interface by hand. The potentials have no explicit long-range electrostatics. PET-MAD's energies favour large dipoles more than r²SCAN's do, so it probably exaggerates differences between layers. The slab's free faces can set its gap. The melt's height is fixed by an assumed volume for each oxide, which the added thickness mostly repeats.", "note": "This is one small glass. Its step scatters from glass to glass by 0.6 to 1.2 V, depending on the layer, so only the mean of many is a prediction. A state's shares are as the DFT code divides it among the atoms, and another division would give other shares.", "zero_of_the_shifts": "The blank only adds HfO₂ to HfO₂, which should shift nothing, yet its vacuum step lies 0.26 ± 0.05 V from that of the stack with no layer, for an unknown cause. So the zero of these shifts is unsure by about that much, and those from the blank were mostly more negative than the measured ones.", "threshold_shift_of_all_cells_V": {"mean": -0.669, "standard_error": 0.073, "cells": 98, "mean_from_the_stack_with_no_layer": -0.416}, "left_out_of_the_mean_because": "the gap was under 0.2 eV", "r2SCAN": {"vacuum_step_hafnia_less_silica_eV": -1.217, "slab_gap_eV": 0.035, "highest_filled_state_shares": {"O": 0.96, "Si": 0.0, "Hf": 0.03, "Mo": 0.0, "Hg": 0.0}, "lowest_empty_state_shares": {"O": 0.96, "Si": 0.0, "Hf": 0.03, "Mo": 0.0, "Hg": 0.01}, "threshold_shift_V": -0.707, "largest_force_left_eV_per_angstrom": 0.097, "dopants": {"Hg": {"effective_coordination_number": 2.4, "oxygen_bond_angstrom": 2.24, "share_of_its_oxygens_on_Si": 0.27, "share_of_its_oxygens_on_Hf": 0.64}, "Mo": {"effective_coordination_number": 4.08, "oxygen_bond_angstrom": 1.801, "share_of_its_oxygens_on_Si": 0.12, "share_of_its_oxygens_on_Hf": 0.65}}, "Si_O_Si_bridges": 45, "oxygens_on_one_Si": 6, "O_O_bonds": 0}, "structure_from_the_learned_potentials": {"cell_angstrom": [10.5, 10.5, 30.0], "elements": "O O O O O Si O Si O O O O Si O Si O Si O Si O O O O Si O Si Si Si O Si O O O Si O Si Si O Si Si O O Si O O Si O Si O O O O O O O Si Si O O O O Si O O O O O O Si O O Si O O O O Hf O Hf Hf Hf Hf O O O O O O O Hf O O O O O O Hf O Hf Hf O O O O O O Hf O O O O Hf O Hf O O O Hf O Hf O O O O Hf O O O O O Hf Hf Hf O O Hf Hf O O Hf O Hf Hf Hf Mo O Mo Hg Hg O Mo Hg Hg O O O O O O O O Mo O O O O O O", "tags": "111010001010100110011111111010010001111111010010001100111010000001000010112111222221212221211121221211112122112121212222221122122212111112112112111111111111111111111111", "positions_angstrom": [[3.654, 2.042, 9.93], [2.342, 7.821, 9.978], [5.522, 5.628, 11.614], [7.817, 4.798, 8.036], [10.306, 4.806, 12.889], [1.522, 1.25, 6.285], [5.402, 3.393, 7.779], [4.64, 0.647, 6.416], [6.362, 8.156, 11.507], [2.52, 8.545, 5.465], [4.087, 4.908, 9.712], [1.077, 5.396, 6.766], [4.287, 0.622, 9.445], [9.558, 6.74, 7.997], [8.636, 4.002, 6.88], [7.232, 2.4, 10.738], [1.829, 7.328, 11.428], [3.071, 0.876, 6.171], [10.462, 2.067, 8.639], [6.0, 10.25, 12.98], [4.903, 2.752, 20.188], [7.388, 6.629, 9.702], [0.801, 1.608, 14.063], [9.668, 5.692, 11.681], [9.555, 1.886, 11.932], [0.744, 0.622, 15.347], [6.41, 9.778, 11.471], [1.106, 8.886, 6.182], [9.803, 7.823, 13.867], [4.436, 5.568, 5.784], [0.708, 10.421, 5.722], [0.988, 2.87, 9.743], [4.964, 9.688, 5.783], [10.241, 6.297, 6.578], [1.336, 2.779, 5.68], [0.445, 8.895, 13.518], [3.938, 5.134, 11.274], [9.327, 1.242, 9.421], [2.29, 2.573, 10.702], [8.46, 1.374, 10.821], [3.014, 6.304, 11.843], [9.403, 5.058, 10.182], [2.011, 4.146, 6.312], [1.72, 8.391, 12.628], [1.316, 8.785, 7.809], [4.153, 4.334, 8.264], [1.721, 1.439, 11.708], [5.995, 3.208, 6.255], [0.04, 7.7, 5.8], [4.352, 5.691, 7.405], [0.318, 6.774, 11.289], [1.141, 9.566, 14.86], [7.597, 3.036, 6.149], [9.241, 5.176, 5.91], [2.972, 10.206, 9.344], [0.364, 1.174, 12.564], [6.82, 6.622, 11.229], [9.753, 3.099, 7.621], [10.393, 10.128, 12.625], [5.626, 4.54, 5.39], [3.855, 8.33, 7.704], [4.02, 8.399, 6.074], [4.667, 7.1, 5.338], [5.421, 1.825, 5.651], [1.115, 1.322, 7.83], [5.299, 10.431, 10.492], [2.792, 3.655, 7.665], [5.012, 0.698, 8.001], [2.661, 8.774, 8.726], [3.067, 4.83, 5.27], [2.98, 3.799, 11.614], [8.626, 5.834, 8.966], [7.276, 2.157, 14.421], [7.324, 4.876, 15.62], [2.276, 2.048, 24.729], [5.876, 6.894, 18.453], [4.134, 0.492, 19.945], [4.138, 4.77, 18.416], [7.526, 8.446, 24.302], [2.274, 5.859, 23.206], [0.525, 8.447, 24.304], [0.526, 3.195, 24.304], [7.526, 6.973, 22.914], [4.197, 8.285, 14.026], [0.525, 9.697, 22.72], [2.396, 5.448, 21.07], [0.526, 1.724, 22.914], [5.777, 7.301, 24.728], [0.526, 4.447, 22.721], [3.26, 7.131, 15.442], [9.273, 9.74, 24.675], [1.792, 6.202, 14.318], [1.823, 7.472, 16.786], [7.634, 0.938, 19.138], [9.274, 2.048, 24.728], [9.891, 3.002, 20.724], [4.026, 8.446, 24.305], [7.524, 1.723, 22.914], [5.875, 5.337, 17.158], [5.775, 5.859, 23.206], [8.191, 2.217, 17.224], [1.56, 3.125, 19.681], [5.75, 5.724, 21.014], [8.141, 6.201, 12.13], [2.275, 7.299, 24.73], [1.637, 3.851, 15.444], [5.774, 0.61, 23.203], [9.275, 7.299, 24.729], [5.887, 3.211, 16.72], [9.464, 0.435, 21.03], [4.023, 4.445, 22.723], [7.555, 6.188, 19.922], [7.525, 9.696, 22.718], [2.098, 9.447, 17.416], [4.023, 9.696, 22.721], [6.348, 7.243, 15.961], [2.273, 9.741, 24.678], [2.275, 0.61, 23.204], [0.526, 6.974, 22.915], [9.275, 0.611, 23.203], [5.775, 2.05, 24.728], [5.775, 4.491, 24.68], [6.872, 4.399, 18.825], [9.254, 5.701, 20.98], [7.525, 3.195, 24.304], [4.026, 1.723, 22.915], [0.153, 1.034, 18.782], [4.025, 6.972, 22.918], [7.523, 4.446, 22.721], [2.272, 4.49, 24.681], [5.95, 8.665, 17.523], [9.276, 5.86, 23.205], [0.57, 4.774, 20.505], [10.198, 5.898, 15.932], [5.746, 0.505, 21.193], [10.342, 7.029, 17.671], [4.219, 4.611, 20.459], [9.275, 4.489, 24.677], [2.105, 0.937, 20.982], [7.327, 9.975, 20.541], [5.776, 9.741, 24.677], [9.051, 0.232, 17.678], [6.306, 2.476, 18.559], [4.025, 3.195, 24.305], [0.392, 1.555, 20.444], [7.871, 10.364, 11.114], [4.939, 9.891, 14.479], [8.058, 7.526, 14.917], [4.73, 3.896, 14.318], [9.719, 0.561, 15.845], [7.908, 3.154, 15.672], [6.046, 2.844, 12.371], [2.928, 2.959, 17.808], [7.849, 9.232, 17.521], [4.243, 5.469, 15.782], [5.581, 9.609, 19.266], [3.958, 8.82, 16.548], [0.061, 9.089, 17.835], [4.531, 1.322, 18.182], [0.729, 5.898, 18.902], [2.846, 9.672, 19.131], [0.54, 4.932, 14.699], [9.554, 3.535, 15.102], [7.692, 8.114, 20.294], [8.568, 6.452, 18.199], [3.809, 0.646, 14.497], [1.804, 0.819, 16.56], [6.072, 10.098, 15.803]]}, "structure_after_r2SCAN": {"cell_angstrom": [10.5, 10.5, 30.0], "elements": "O O O O O Si O Si O O O O Si O Si O Si O Si O O O O Si O Si Si Si O Si O O O Si O Si Si O Si Si O O Si O O Si O Si O O O O O O O Si Si O O O O Si O O O O O O Si O O Si O O O O Hf O Hf Hf Hf Hf O O O O O O O Hf O O O O O O Hf O Hf Hf O O O O O O Hf O O O O Hf O Hf O O O Hf O Hf O O O O Hf O O O O O Hf Hf Hf O O Hf Hf O O Hf O Hf Hf Hf Mo O Mo Hg Hg O Mo Hg Hg O O O O O O O O Mo O O O O O O", "tags": "111010001010100110011111111010010001111111010010001100111010000001000010112111222221212221211121221211112122112121212222221122122212111112112112111111111111111111111111", "positions_angstrom": [[3.674, 2.043, 9.923], [2.368, 7.806, 9.971], [5.554, 5.636, 11.618], [7.817, 4.798, 8.036], [10.346, 4.839, 12.913], [1.522, 1.25, 6.285], [5.402, 3.393, 7.779], [4.64, 0.647, 6.416], [6.402, 8.173, 11.529], [2.52, 8.545, 5.465], [4.129, 4.903, 9.715], [1.077, 5.396, 6.766], [4.297, 0.616, 9.445], [9.558, 6.74, 7.997], [8.636, 4.002, 6.88], [7.266, 2.435, 10.756], [1.867, 7.326, 11.427], [3.071, 0.876, 6.171], [10.462, 2.067, 8.639], [5.994, 10.272, 12.994], [5.002, 2.732, 20.189], [7.401, 6.638, 9.711], [0.877, 1.648, 14.029], [9.698, 5.706, 11.683], [9.583, 1.899, 11.945], [0.832, 0.675, 15.316], [6.423, 9.795, 11.488], [1.106, 8.886, 6.182], [9.911, 7.836, 13.906], [4.436, 5.568, 5.784], [0.708, 10.421, 5.722], [0.993, 2.877, 9.735], [4.964, 9.688, 5.783], [10.241, 6.297, 6.578], [1.336, 2.779, 5.68], [0.526, 8.921, 13.525], [3.968, 5.125, 11.275], [9.335, 1.246, 9.436], [2.303, 2.574, 10.678], [8.48, 1.393, 10.839], [3.049, 6.3, 11.844], [9.413, 5.07, 10.19], [2.011, 4.146, 6.312], [1.78, 8.394, 12.629], [1.316, 8.785, 7.809], [4.153, 4.334, 8.264], [1.748, 1.423, 11.672], [5.995, 3.208, 6.255], [0.04, 7.7, 5.8], [4.352, 5.691, 7.405], [0.35, 6.784, 11.298], [1.237, 9.614, 14.858], [7.597, 3.036, 6.149], [9.241, 5.176, 5.91], [2.979, 10.201, 9.353], [0.403, 1.187, 12.544], [6.845, 6.636, 11.24], [9.753, 3.099, 7.621], [10.441, 10.142, 12.645], [5.626, 4.54, 5.39], [3.855, 8.33, 7.704], [4.02, 8.399, 6.074], [4.667, 7.1, 5.338], [5.421, 1.825, 5.651], [1.115, 1.322, 7.83], [5.322, 10.434, 10.489], [2.792, 3.655, 7.665], [5.012, 0.698, 8.001], [2.661, 8.774, 8.726], [3.067, 4.83, 5.27], [2.979, 3.803, 11.591], [8.626, 5.834, 8.966], [7.373, 2.215, 14.355], [7.457, 4.904, 15.582], [2.438, 2.08, 24.726], [5.982, 6.903, 18.442], [4.253, 0.526, 19.934], [4.335, 4.637, 18.445], [7.688, 8.478, 24.3], [2.436, 5.892, 23.204], [0.688, 8.479, 24.302], [0.688, 3.227, 24.302], [7.688, 7.005, 22.912], [4.268, 8.298, 14.017], [0.687, 9.729, 22.717], [2.558, 5.491, 21.067], [0.688, 1.756, 22.912], [5.939, 7.333, 24.726], [0.688, 4.479, 22.719], [3.34, 7.145, 15.414], [9.436, 9.772, 24.673], [1.892, 6.187, 14.317], [1.911, 7.515, 16.765], [7.775, 0.973, 19.143], [9.437, 2.08, 24.725], [10.057, 3.036, 20.763], [4.188, 8.478, 24.303], [7.687, 1.755, 22.911], [6.03, 5.382, 17.095], [5.937, 5.891, 23.204], [8.245, 2.203, 17.185], [1.727, 3.18, 19.648], [5.887, 5.74, 21.026], [8.177, 6.224, 12.141], [2.437, 7.331, 24.728], [1.746, 3.85, 15.468], [5.937, 0.642, 23.201], [9.438, 7.331, 24.727], [6.002, 3.254, 16.683], [9.614, 0.458, 21.038], [4.186, 4.477, 22.72], [7.683, 6.208, 19.903], [7.687, 9.728, 22.716], [2.202, 9.499, 17.363], [4.186, 9.728, 22.718], [6.471, 7.26, 15.955], [2.435, 9.773, 24.676], [2.437, 0.642, 23.202], [0.688, 7.006, 22.913], [9.438, 0.643, 23.2], [5.938, 2.082, 24.726], [5.937, 4.523, 24.678], [7.019, 4.418, 18.821], [9.382, 5.72, 20.987], [7.688, 3.227, 24.302], [4.188, 1.755, 22.913], [0.264, 1.108, 18.779], [4.187, 7.004, 22.916], [7.685, 4.478, 22.719], [2.435, 4.522, 24.679], [6.066, 8.688, 17.504], [9.438, 5.892, 23.203], [0.735, 4.798, 20.484], [10.325, 5.908, 15.942], [5.886, 0.549, 21.194], [10.458, 7.077, 17.656], [4.349, 4.637, 20.476], [9.437, 4.521, 24.675], [2.252, 0.993, 20.991], [7.463, 10.018, 20.52], [5.938, 9.773, 24.675], [9.172, 0.256, 17.655], [6.461, 2.514, 18.497], [4.188, 3.227, 24.303], [0.525, 1.583, 20.444], [7.884, 10.393, 11.156], [4.992, 9.902, 14.527], [8.159, 7.559, 14.896], [4.696, 3.847, 14.346], [9.811, 0.596, 15.822], [8.012, 3.17, 15.623], [6.028, 2.849, 12.356], [2.908, 2.954, 17.671], [7.96, 9.26, 17.522], [4.333, 5.521, 15.86], [5.704, 9.648, 19.262], [4.068, 8.862, 16.52], [0.174, 9.14, 17.832], [4.652, 1.405, 18.202], [0.842, 5.961, 18.912], [2.948, 9.774, 19.073], [0.637, 4.927, 14.703], [9.674, 3.52, 15.117], [7.82, 8.145, 20.264], [8.671, 6.46, 18.174], [3.862, 0.658, 14.573], [1.887, 0.89, 16.542], [6.174, 10.124, 15.815]]}, "run_times": ["melt and quench of 2 cells with the learned potential PET-MAD, 64 runs (168 atoms): 3,523 to 6,731 s each on 4 vCPUs (AMD EPYC, Intel Xeon).", "r²SCAN relaxation, 121 runs (168 atoms): 166 to 1,417 s each on 16 vCPUs (AMD EPYC, Intel Xeon).", "HSE06 single point, 3 runs (168 atoms): 482 to 1,076 s each on 16 vCPUs (AMD EPYC, Intel Xeon)."]}